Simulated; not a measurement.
{"formula": "KMoTeO6", "space_group": "P-31c", "property": "magnetic ordering temperature, exchange couplings and magnons", "method": {"name": "r²SCAN linear response, with a classical Monte Carlo", "program": "The DFT code and UppASD 6.0.2", "known_error": "On insulators it came within a fifth of the measured ordering temperature for 10 of 16 in our first test, but within a quarter for only 3 of 11 in a second, where it gave 0.5 to 5 times the measured one."}, "notes": ["These values belong to the calculated collinear order, which may well not be the real one, and another order would have others.", "The spins are turned slightly, with all the electrons free to relax, and the energy is mapped on E = −Σ J e·e over pairs of unit vectors, so a positive J favours parallel spins.", "The response is on a k-mesh of 64 points, with 372 empty bands and a smearing of 0.05 eV.", "The model leaves out anisotropy, which can hold a collinear order against a small gain.", "The Curie–Weiss temperature is much rougher than an ordering temperature, and can have the wrong sign where couplings compete.", "A coupling's neighbours are the number of such pairs that an atom of its first site has, on average.", "With the same couplings, quantum spins S would have mean-field and Curie–Weiss temperatures (S + 1)/S times as large as these classical ones.", "The values leave out spin–orbit coupling.", "The remaining notes are on the crystal's structure and ground state.", "r²SCAN can choose the wrong magnetic order, or give one to a crystal that really has none."], "caution": "Some of these results are doubtful; see the notes after them.", "values": {"neel_temperature_K": null, "mean_field_temperature_K": null, "curie_weiss_temperature_K": -194, "model_keeps_the_order": false, "magnon_bandwidth_meV": null, "mean_spins_with_what_they_induce_μB": {"Mo": 0.8}, "chief_couplings": [{"pair": "Mo–Mo", "distance_Å": 5.31, "neighbours": 6, "spins": "67% opposed", "J_meV": -8.8}, {"pair": "Mo–Mo", "distance_Å": 9.19, "neighbours": 2, "spins": "parallel", "J_meV": 1.1}, {"pair": "Mo–Mo", "distance_Å": 9.19, "neighbours": 4, "spins": "opposed", "J_meV": 0.0}, {"pair": "Mo–Mo", "distance_Å": 10.61, "neighbours": 6, "spins": "parallel", "J_meV": 0.4}]}, "structure": {"cell": {"a": 5.306, "c": 11.668}, "sites": [["K", "2b", 0, 0, 0], ["Mo", "2c", "1/3", "2/3", 0.25], ["Te", "2d", "2/3", "1/3", 0.25], ["O", "12i", 0.0012, 0.4056, 0.6549]], "relaxed_in": "r²SCAN", "starting_structure": "a calculated one from the Alexandria database"}, "ground_state": {"method": "r²SCAN", "program": "dft", "energy_above_hull_meV_per_atom": 92, "magnetic_order": "antiferromagnetic", "kind_of_order_is_decided_in_this_method": false}, "notes_on_the_results": {"notes": ["In this calculation it is an insulator.", "All of one atom's couplings add up to: Mo +20.9 meV. In such a sum each counts as positive where it favours this order. The model fades them out between 7 and 14 Å, and each sum is of the faded ones, though the chief couplings are given whole. Pairs that the crystal's symmetry relates have different couplings in this order, which no Heisenberg model on a rigid lattice would give. The couplings are therefore averaged, and then add up to: Mo +18.2 meV. In the model, parallel spins lie 34 meV per spin above this order, with the structure held.", "Cooled in UppASD, the model ends in a spiral or canted state, 4.6 meV per spin below this order. That gain is 33.4% of the cooled state's energy. In that state the Mo–Mo pairs at 5.31 Å that are parallel in this order have a mean cosine of −0.50, and the Mo–Mo pairs at 5.31 Å that are opposed in this order have a mean cosine of −0.50. That is for the averaged couplings. With those that were calculated, a small turn lowers this order's energy markedly, so a canted state or another order may lie lower.", "In a classical Monte Carlo (UppASD) the cooled state orders at 34 K, against 106 K in mean field. Since that state isn't the collinear order that was calculated, neither of its temperatures is given as a value. Couplings from small turns may not hold so far from the calculated order, so they suggest only that turning some spins would lower it. In one direction its order has next to no stiffness, since its layers or chains are hardly coupled or since couplings cancel, and a lone layer or chain of such spins never quite orders. So the Monte Carlo's figure is only an estimate: the temperature at which the order spreads across the finite sample that was simulated, or across one of its layers. Whether and where the real crystal orders would depend on its anisotropy and on quantum fluctuations, which are left out.", "The remaining notes are on the crystal's structure and ground state.", "The magnetic order is undecided, since the states that were compared may fill their orbitals differently.", "In its magnetic order, a distortion shifts atoms by up to 0.02 Å, which is averaged out in the structure that is given.", "Without a U, the gap in r²SCAN of a compound with moments on an open d shell can be several times too narrow."]}, "run_times": {"this_property": ["r²SCAN single point (36 atoms, 30 k-points, spin-polarised, light settings): 15 s on 16 vCPUs (Intel Xeon).", "r²SCAN single point with exchange couplings (36 atoms, 64 k-points, spin-polarised): 15 min on 32 vCPUs (Intel Xeon).", "UppASD, classical Heisenberg Monte Carlo temperature scan with the model's ground state (4 spins and 148 couplings per cell, supercells of some thousands of spins): 56 s on 16 vCPUs (AMD EPYC).", "Together these used 8.6 vCPU-hours."]}}